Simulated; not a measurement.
{"formula": "KNaThF6", "space_group": "P-3", "property": "spin–orbit splittings at the band edges", "method": {"name": "r²SCAN with spin–orbit coupling", "program": "dft", "known_error": "In our tests on 11 semiconductors with no atom heavier than tellurium, r²SCAN's split-off energies were typically 5% under the measured ones (in Carrier and Wei, arXiv:cond-mat/0403409), while its gaps are usually too narrow, and its spin splittings have had only one test against measurement (Sakano et al., arXiv:1205.3005)."}, "notes": ["The bands, and so the gap, were made self-consistent with spin–orbit coupling, with no atom moved.", "The crystal has an inversion, which with time reversal keeps every level twofold, so no band's spins are split.", "Coordinates of k are in the reciprocal axes of the conventional cell.", "The remaining notes are on the crystal's structure and ground state.", "The gap of a halide in r²SCAN is typically 25 to 35% too narrow, by our tests.", "With spin–orbit coupling a gap in r²SCAN is usually too narrow, so it needn't be nearer the real one than the gap without."], "structure": {"cell": {"a": 6.288, "c": 7.864}, "sites": [["K", "2d", "1/3", "2/3", 0.1096], ["Na", "2c", 0, 0, 0.2657], ["Th", "2d", "1/3", "2/3", 0.6234], ["F", "6g", 0.0774, 0.3875, 0.4011], ["F", "6g", 0.1052, 0.381, 0.8247]], "relaxed_in": "r²SCAN", "starting_structure": "a measured one from the Crystallography Open Database"}, "values": {"r²SCAN_gap_without_the_coupling_eV": 7.45, "r²SCAN_gap_with_the_coupling_eV": 7.34, "valence_top_at": "near k = (0.33, 0.33, 0.42)", "conduction_bottom_at": "A", "valence_spin_splitting_meV": 0, "valence_spin_splitting_coefficient_α_eV_Å": 0, "conduction_spin_splitting_meV": 0, "conduction_spin_splitting_coefficient_α_eV_Å": 0}, "ground_state": {"method": "r²SCAN", "program": "dft", "energy_above_hull_meV_per_atom": 0, "magnetic_order": "none"}, "notes_on_the_results": {"notes": ["Without the coupling, neither edge is a threefold level that lies clear of the other bands, so no split-off energy is given."]}, "run_times": {"this_property": ["r²SCAN+SOC single point with band energies (18 atoms, 36 k-points, with a search for the band edges over many further k-points): 11 s on 16 vCPUs (AMD EPYC)."]}}